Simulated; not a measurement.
{"formula": "MoF5", "space_group": "C2/m", "property": "relaxed structure and ground state", "method": {"name": "BLYP", "program": "dft", "in_general": "The crystal is relaxed with density functional theory in a plane-wave PAW code, using BLYP, a GGA functional, with spin. DFT starts from a learned potential's guess (PET-MAD or PET-OMat) where that lies near the starting structure, and from the starting structure too where the guess goes far. A few collinear magnetic orders are tried wherever a moment survives, and the relaxation keeps the starting symmetry unless such an order lowers it. All this is at 0 K, for perfectly ordered crystals, without zero-point energy, spin–orbit coupling, a Hubbard U or long-range dispersion forces."}, "caution": "Some of these results are doubtful; see the notes after them.", "structure": {"cell": {"a": 14.208, "b": 20.071, "c": 10.542, "beta": 76.83}, "sites": [["Mo", "4g", 0, 0.1473, 0], ["Mo", "4i", 0.2055, 0, 0.8603], ["F", "4i", 0.1508, 0, 0.718], ["F", "4i", 0.218, 0, 0.0301], ["F", "8j", 0.0381, 0.1322, 0.1529], ["F", "8j", 0.0923, 0.2119, 0.9345], ["F", "8j", 0.1025, 0.0738, 0.9277], ["F", "8j", 0.2039, 0.4335, 0.199]], "relaxed_in": "BLYP", "starting_structure": "a calculated one from the Materials Project", "before_relaxation": {"space_group": "C2/m", "cell": {"a": 9.505, "b": 14.109, "c": 5.052, "beta": 96.62}, "sites": [["Mo", "4g", 0, 0.2069, 0], ["Mo", "4i", 0.2596, 0, 0.7422], ["F", "4i", 0.1328, 0, 0.4434], ["F", "4i", 0.3372, 0, 0.0886], ["F", "8j", 0.1055, 0.1878, 0.3192], ["F", "8j", 0.1186, 0.2966, 0.8807], ["F", "8j", 0.1272, 0.1024, 0.8696], ["F", "8j", 0.1272, 0.4053, 0.3667]]}}, "values": {"volume_Å3_per_atom": 60.98, "density_g_per_cm3": 0.87, "formation_energy_eV_per_atom": -2.613, "band_gap_eV": 0.43, "least_direct_gap_eV": 0.43, "magnetic_order": "ferrimagnetic", "net_spin_moment_μB_per_formula_unit": 0.0, "largest_atomic_spin_moment_μB": 0.45}, "notes_on_the_results": {"notes": ["Relaxed MoF₅: space group C2/m, 24 atoms in the primitive cell, 60.98 Å³ per atom, 0.87 g/cm³", "Neighbours: Mo1 and Mo2 have 6 F (4 at 1.84 to 1.86 and 2 at 2.09 Å) [MoF₆ octahedron, uneven bonds, angles 83 to 97°]. F1, F2, F3, F4 and F6 have 1 Mo at 1.84 to 1.86 Å. F5 has 2 Mo at 2.09 Å (179° apart).", "The strongest bonds, judged by their lengths, form separate Mo₄F₂₀ groups, and the shortest contact between those is F–F at 5.21 Å.", "DFT ends in this structure from a learned potential's guess, which lay near the starting structure.", "Formation energy: −2.613 eV per atom, from bcc Mo (space group Im-3m) and F₂ molecules.", "Magnetism: ferrimagnetic, with no net moment. Its opposed Mo moments are equal, as in an antiferromagnet, and it counts as ferrimagnetic only because no symmetry relates their sites. Spins are opposed in all of the Mo1–Mo2 pairs at 4.18 Å and in none of the Mo2–Mo2 pairs at 5.91 Å. The pairs that F bridges at over 140° are Mo–F–Mo at 4.18 Å (179°), all opposed. The moments within atomic spheres, whose radii are about 0.4 of each atom's shortest bond and so grow with it, are Mo1 0.45, Mo2 −0.45, F4 0.06, F6 −0.06 μB.", "No state is clearly lower than this one, of those found from 34 collinear starts. On one structure close to the final one, rougher runs with fewer k-points give the states these energies in meV per Mo, by the share of pairs that are opposed: all of Mo1–Mo2 at 4.18 Å, none of Mo1–Mo1 at 8.21 Å and all of Mo2–Mo2 at 9.94 Å, −43; this order (all of Mo1–Mo2 at 4.18 Å, none of Mo1–Mo1 at 8.21 Å and none of Mo2–Mo2 at 9.94 Å), −43; all of Mo1–Mo2 at 4.18 Å, all of Mo1–Mo1 at 8.21 Å and none of Mo2–Mo2 at 9.94 Å, −43; parallel, 0. With each relaxed and with the full k-points, this state lies 33 meV per Mo below parallel spins. The list leaves out further states, from −22 up. In the list, the state at 0 is a metal.", "Band gap (BLYP): 0.43 eV, direct, at the zone-boundary point k = (0, 1, 0). Both edges belong to the spin of the positive moments. The valence bands are as high at the zone-boundary point k = (0, 1, 0.5), to within 0.01 eV. The conduction bands are as low at the zone-boundary point k = (0, 0, 0.5), to within 0.01 eV. Here k is in the reciprocal axes of the conventional cell."], "on_the_method": {"caveats": ["Its layers, chains or molecules are all but unbound in this functional, so its volume probably depends on where the relaxation stopped."]}}, "run_times": {"this_calculation": ["BLYP single point, 5 runs (24 atoms): from 11 s (12 k-points, light settings) to 23 s (8 k-points, spin-polarised) on 4 vCPUs (AMD EPYC), summing to 72 s.", "BLYP single point, 36 runs (spin-polarised): from 6 s (24 atoms, 12 k-points, light settings) to 42 s (48 atoms, 8 k-points, light settings) on 16 vCPUs, summing to 10 min.", "BLYP relaxation, unconverged (24 atoms, 120 k-points, spin-polarised, 30 steps): 6.8 min on 16 vCPUs (AMD EPYC).", "BLYP relaxation, 14 runs (spin-polarised): from 11 s (24 atoms, 16 k-points, 2 steps) to 4.6 min (48 atoms, 8 k-points, 19 steps) on 16 vCPUs, summing to 15 min.", "BLYP single point with band energies, 2 runs (24 atoms, 48 k-points, spin-polarised): 38 s (bands at 41 k-points) and 2.2 min (bands at 45 k-points) on 16 vCPUs.", "Together these used 9.4 vCPU-hours."]}}